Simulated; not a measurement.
{"formula": "BaSnO3", "space_group": "Pm-3m", "property": "point defect", "of": {"defect": "interstitial O"}, "method": {"name": "r²SCAN supercell at one k-point, searched from several starting structures in PBEsol, corrected for its size, and set against HSE06's band edges, with the energies of the states that are stable or nearly so from a larger supercell of 130 atoms", "program": "VASP 6.6.1, with our DFT code for the band edges and the permittivity, and pydefect 0.10.1 for the correction", "known_error": "This sort of defect wasn't checked systematically, but donors' levels deeper than 0.1 eV were 0.4 eV from measured ones on average, and anion vacancies' 0.6 eV; formation energies were 0.5 eV off for Schottky and Frenkel pairs, nearly all in halides, and a like calculation of neutral oxygen vacancies was 0.8 eV off; those tests had no larger supercell."}, "notes": ["O₂ is taken as no richer than at 1000 K and 1 bar, and all else is at 0 K.", "The remaining notes are on the crystal's structure and ground state.", "The gap of an oxide of Zn, Cd, In or tetravalent Sn in r²SCAN is often half the real one."], "caution": "Some of these results are doubtful; see the notes after them.", "structure": {"cell": {"a": 4.131}, "sites": [["Ba", "1a", 0, 0, 0], ["Sn", "1b", 0.5, 0.5, 0.5], ["O", "3c", 0, 0.5, 0.5]], "relaxed_in": "r²SCAN", "starting_structure": "a measured one from the Crystallography Open Database"}, "values": {"host_band_gap_eV": 2.51, "stable_charges": [1, 0], "transition_levels": [{"charges": "+1/0", "above_valence_band_eV": 0.72, "below_conduction_band_eV": 1.79}], "formation_energy_with_fermi_level_at_valence_band_top_eV": {"+2": 2.92, "+1": 2.33, "0": 3.05}, "formation_energy_with_fermi_level_in_mid_gap_eV": 3.05, "growth_for_these_energies": {"favours_the_defect": "most", "chemical_potentials_from_elements_at_0_K_eV": {"O": -1.1}, "in_equilibrium_with": ["O₂ gas at 1000 K and 1 bar"]}, "opposite_growth": {"chemical_potentials_from_elements_at_0_K_eV": {"O": -3.16}, "in_equilibrium_with": ["elemental Sn", "solid Ba₄Sn₃O₁₀ (structure by analogy)"], "adds_to_formation_energy_eV": 2.06}, "unpaired_electrons": {"+1": 1, "0": 0}, "capture_of_a_carrier": {"charge_before": 1, "captures": "electron", "zero_phonon_line_eV": 1.79, "relaxation_energy_eV": 0.81, "mean_phonon_energy_meV": 98, "huang_rhys_factor": 8.3, "classical_barrier_to_nonradiative_capture_eV": 0.3, "emission_peak_if_radiative_eV": 0.98, "emission_width_at_300_K_eV": 0.68}}, "ground_state": {"method": "r²SCAN", "program": "our DFT code", "energy_above_hull_meV_per_atom": 0, "magnetic_order": "none"}, "notes_on_the_results": {"notes": ["Charges from +2 to −2 were calculated, in a supercell of 60 atoms whose images lie 10.1 Å apart. There, at one mean-value k-point, away from Γ, VASP relaxed 17 defect structures with PBEsol, and then, with r²SCAN, the best at each charge that the defect held. A relaxation stops, often at its first step in the second functional, once it is predicted to gain under 4 meV more in the first or 8 meV in the second, and that gain is counted. One that runs out of steps may have up to 50 meV left. The size correction (after Kumagai and Oba) uses a static permittivity of 18.3.", "Aligned by the mean electrostatic potential, HSE06's valence-band top lies 0.83 eV below r²SCAN's, and its conduction-band bottom 0.12 eV above r²SCAN's, whose gap is 1.56 eV with the supercell's settings. These values leave out spin–orbit coupling, which hardly changes the ground state's gap. Unless it is said below, a deep level stays put while those edges move, so its depth changes by that edge's shift.", "With r²SCAN, VASP also relaxed the states that are stable or nearly so in a larger supercell, of 130 atoms whose images lie 13.1 Å apart, and corrected them likewise. That changed their energies by −0.05 eV at +1 and −0.06 eV at 0. The results include those changes, while the structures, the relaxation that follows a capture and any other state's energy are the first cell's. Counting from the valence-band top, the first cell alone gave (+1/0) at 0.72 eV.", "At a charge of 0, it has 1 O at 1.47 Å, and one O atom has moved 0.8 Å away from it. At a charge of +1, with one unpaired electron and 64% of the atoms' spin on two O, it has 1 O at 1.35 Å.", "At a charge of +2 it or the atoms near it can rearrange, but the best such structure that was found misses being stable by 0.59 eV where it comes nearest: it has 4 O at 1.87 to 1.90 Å.", "From its element at 0 K, whatever else that would form, it costs 1.10 eV less.", "At a charge of +1 the defect can capture an electron from the conduction-band bottom, which frees 1.79 eV. The atoms then move, by 2.1 amu^½ Å in mass-weighted distance, and give 0.81 eV to phonons, so the emission peaks at 0.98 eV. Of that relaxation, 0.34 eV is the correction for the cell's size, mostly for the ions' polarisation beyond it. The motion and its forces are only those within the cell. By the forces that set off that motion, the phonons' mean energy is 98 meV, and so the Huang–Rhys factor is 8.3. That makes the band 0.66 eV wide at half its height in the cold, and 0.68 eV at 300 K. The two states' parabolas cross 0.30 eV up, which is the classical barrier to capture without light. Any error in HSE06's gap passes into these energies. Stiff modes rule the phonons' mean energy, so the Huang–Rhys factor is a lower bound. In our tests in GaN, this method's emission peaks were 0.15 to 0.9 eV too low.", "With the Fermi level at the valence-band top, the formation energy is 6.59 eV at a charge of −1 and 9.50 eV at −2. By these runs those charges are never stable, and in a larger cell the defect may not keep them.", "The level (+1/0) lies inside r²SCAN's own valence band, and would leave the gap if it moved with that edge to HSE06's. Each charge's spin was chosen in PBEsol, at a k-point that splits degenerate levels, so a higher one may be the true one. Only its likeliest places were calculated, so a lower one may have been missed. Only the nearest neighbours are listed, so longer bonds may be left out. HSE06 often makes so wide a gap too narrow, by a few tenths of an eV or, in the widest, by over 2 eV, so levels may lie further from one edge or both than is given, and one just inside the true gap may be missed. The edges' error also passes into the formation energies of charged states, and of those with a shallow or localised carrier."]}, "run_times": {"this_property": ["Our DFT code, r²SCAN single point (5 atoms, 128 k-points): 4 s on 4 vCPUs (AMD EPYC).", "Our DFT code, HSE06 single point (5 atoms, 128 k-points): 8 s on 16 vCPUs (AMD EPYC).", "Our DFT code, r²SCAN single point with band energies (5 atoms, 256 k-points, bands at 4 k-points): 4 s on 4 vCPUs (AMD EPYC).", "Our DFT code, r²SCAN DFPT Γ-point phonons, permittivity and Born charges with their ground state (5 atoms, 256 k-points, further k-points of its own for the field's response): 19 s on 4 vCPUs (AMD EPYC).", "pydefect, finite-size charge corrections, 18 runs: 2 to 3 s each on 4 vCPUs (AMD EPYC), summing to 50 s.", "Its runs, timed or not, include those on the perfect crystal, and any on an element, but not those behind its hull of competing phases."]}}